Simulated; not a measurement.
{"formula": "InAl(BO3)2", "space_group": "R-3", "property": "phonon spectrum", "method": {"name": "harmonic phonons by finite displacements in r²SCAN", "program": "The DFT code for the forces and phonopy 4.13 for the interpolation, with our own scripts for the force constants and sums", "known_error": "In our tests of r²SCAN on insulators without moments, the highest optical frequency at Γ, without any longitudinal shift, was typically 1.3% from the measured one (91 crystals) and the entropy at 298 K 1.2% (62), with nine in ten within about 6 and 4%, but one soft polar mode was 30% too low."}, "notes": ["The force constants are from frozen waves at 8 distinct wavevectors, on a superlattice that is at least 14 Å across.", "The LO–TO splitting is from Born charges and ε∞ found by perturbation theory with r²SCAN.", "The optical frequencies at Γ are without the shift of the longitudinal modes.", "The sums over the modes are given whether or not the crystal survives to each temperature, and leave out anharmonicity and thermal expansion.", "An instability between the calculated wavevectors could be missed, as could a weak one to a uniform strain.", "The Debye temperature is that of a Debye spectrum with the same mean frequency, and can lie far from the usual one, which rests on the sound waves.", "The dispersion's lines are in the reciprocal axes of the conventional cell, and run from Γ up to the wave that doubles the primitive cell. A point with * is interpolated, which is least sure for the lowest branches, and can make a real mode imaginary. At ζ = 0 the longitudinal modes have their shift for that direction.", "Wavevectors q are in the reciprocal axes of the conventional cell.", "The remaining notes are on the crystal's structure and ground state.", "The gap in r²SCAN is typically 20 to 30% too narrow, by our tests."], "structure": {"cell": {"a": 4.647, "c": 14.637}, "sites": [["In", "3a", 0, 0, 0], ["Al", "3b", 0, 0, 0.5], ["B", "6c", 0, 0, 0.2421], ["O", "18f", 0.0233, 0.387, 0.9103]], "relaxed_in": "r²SCAN", "starting_structure": "a calculated one, made by putting other elements into a structure from the Materials Project or the Crystallography Open Database and relaxing it with the learned potential PET-OMat"}, "values": {"has_imaginary_modes": false, "highest_frequency_cm-1": 1421, "optical_frequencies_at_gamma_cm-1": [200, 200, 217, 275, 275, 324, 324, 374, 399, 399, 414, 455, 455, 465, 502, 666, 666, 693, 693, 720, 755, 951, 963, 1255, 1255, 1258, 1258], "highest_longitudinal_frequency_at_gamma_cm-1": 1421, "frequencies_at_zone_boundary_cm-1": {"q = (0, 0, 3/2)": [124, 124, 154, 154, 188, 254, 262, 262, 348, 353, 353, 387, 387, 423, 460, 460, 487, 512, 675, 675, 684, 684, 776, 821, 957, 958, 1255, 1255, 1258, 1258], "q = (0, 1/2, 1)": [125, 140, 145, 224, 241, 274, 290, 311, 312, 364, 371, 379, 420, 428, 442, 461, 472, 495, 634, 651, 689, 691, 733, 746, 954, 960, 1259, 1292, 1311, 1365], "q = (1/2, 0, 1/2)": [133, 152, 165, 185, 239, 256, 316, 328, 330, 335, 373, 394, 404, 408, 448, 460, 462, 474, 637, 652, 684, 702, 738, 741, 954, 958, 1270, 1284, 1348, 1356]}, "dispersion_cm-1": {"(ζ, 0, 0)": {"ζ = 0": [0, 0, 0, 200, 217, 226, 275, 275, 324, 326, 374, 399, 399, 414, 455, 465, 502, 559, 666, 666, 693, 711, 720, 755, 951, 963, 1255, 1258, 1258, 1421], "ζ = 3/4": [109, 122, 152, 205, 236, 260, 271, 301, 320, 343, 364, 394, 408, 429, 448, 464, 483, 490, 650, 671, 683, 685, 755, 767, 955, 958, 1256, 1280, 1306, 1320], "ζ = 3/2": [125, 140, 145, 224, 241, 274, 290, 311, 312, 364, 371, 379, 420, 428, 442, 461, 472, 495, 634, 651, 689, 691, 733, 746, 954, 960, 1259, 1292, 1311, 1365]}, "(ζ, ζ, 0)": {"ζ = 0": [0, 0, 0, 200, 217, 226, 275, 275, 324, 326, 374, 399, 399, 414, 455, 465, 502, 559, 666, 666, 693, 711, 720, 755, 951, 963, 1255, 1258, 1258, 1421], "ζ = 1/3*": [140, 143, 148, 213, 251, 265, 323, 327, 331, 350, 356, 372, 406, 415, 432, 459, 474, 479, 652, 662, 673, 678, 737, 738, 956, 957, 1283, 1289, 1335, 1353], "ζ = 1/2": [125, 140, 145, 224, 241, 274, 290, 311, 312, 364, 371, 379, 420, 428, 442, 461, 472, 495, 634, 651, 689, 691, 733, 746, 954, 960, 1259, 1292, 1311, 1365]}, "(0, 0, ζ)": {"ζ = 0": [0, 0, 0, 200, 200, 275, 275, 278, 324, 324, 374, 399, 399, 420, 455, 455, 502, 515, 666, 666, 693, 693, 755, 834, 951, 964, 1255, 1255, 1258, 1258], "ζ = 3/4*": [71, 71, 121, 187, 187, 266, 266, 271, 339, 339, 362, 393, 393, 422, 459, 459, 494, 514, 670, 670, 689, 689, 764, 829, 952, 962, 1255, 1255, 1259, 1259], "ζ = 3/2": [124, 124, 154, 154, 188, 254, 262, 262, 348, 353, 353, 387, 387, 423, 460, 460, 487, 512, 675, 675, 684, 684, 776, 821, 957, 958, 1255, 1255, 1258, 1258]}}, "density_of_states": {"bin_width_cm-1": 100, "percent_of_modes": [1, 10, 12, 18, 18, 1, 13, 7, 0, 7, 0, 0, 8, 5, 0]}, "mean_frequency_cm-1": 571, "mean_frequency_by_element_cm-1": {"In": 169, "Al": 408, "B": 915, "O": 550}, "debye_temperature_of_the_mean_frequency_K": 1095, "widest_gap_cm-1": 287, "branch_groups": [{"branches": 18, "range_cm-1": [0, 559], "kinetic_energy_percent": {"O": 59, "In": 17, "Al": 16}}, {"branches": 4, "range_cm-1": [634, 711], "kinetic_energy_percent": {"O": 89}}, {"branches": 2, "range_cm-1": [720, 834], "kinetic_energy_percent": {"B": 63, "O": 35}}, {"branches": 2, "range_cm-1": [951, 964], "kinetic_energy_percent": {"O": 99}}, {"branches": 4, "range_cm-1": [1251, 1421], "kinetic_energy_percent": {"B": 73, "O": 27}}], "zero_point_energy_meV_per_atom": 106.2, "vibrational_free_energy_meV_per_atom": {"50 K": 106, "100 K": 106, "200 K": 101, "298 K": 91, "600 K": 32, "1000 K": -95}, "vibrational_entropy_J_per_K_mol_atoms": {"50 K": 0.4, "100 K": 2.0, "200 K": 7.0, "298 K": 12.1, "600 K": 24.7, "1000 K": 36.0}, "isochoric_heat_capacity_J_per_K_mol_atoms": {"50 K": 1.1, "100 K": 4.2, "200 K": 10.6, "298 K": 14.8, "600 K": 20.8, "1000 K": 23.2}, "isochoric_specific_heat_at_298_K_J_per_g_K": 0.57, "mean_on_site_force_constant_N_per_m": {"In": 254, "Al": 295, "B": 638, "O": 366}, "rms_displacement_along_one_axis_at_298_K_Å": {"In": 0.059, "Al": 0.058, "B": 0.062, "O": 0.067}, "rms_displacement_along_one_axis_at_0_K_Å": {"In": 0.032, "Al": 0.042, "B": 0.049, "O": 0.051}, "rms_displacement_by_axis_at_298_K_Å": {"In": {"c": 0.059, "perpendicular to c": 0.059}, "Al": {"c": 0.061, "perpendicular to c": 0.056}, "B": {"c": 0.07, "perpendicular to c": 0.058}, "O": {"c": 0.076, "perpendicular to c": 0.062}}}, "ground_state": {"method": "r²SCAN", "program": "dft", "energy_above_hull_meV_per_atom": 0, "magnetic_order": "none"}, "notes_on_the_results": {"notes": ["The zone's boundary is listed only where a wave doubles the cell. The softest mode there has 85% of its kinetic energy on In and 13% on O, and moves the atoms mostly perpendicular to c. In moves furthest."]}, "run_times": {"this_property": ["r²SCAN single point, 51 runs: from 7 s (10 atoms, 128 k-points) to 20 s (20 atoms, 64 k-points) on 4 vCPUs (AMD EPYC), summing to 14 min.", "r²SCAN single point, 60 runs (40 atoms, 32 k-points): 7 to 17 s each on 16 vCPUs (AMD EPYC), summing to 12 min.", "r²SCAN DFPT permittivity and Born charges with their ground state (10 atoms, 100 k-points, further k-points of its own for the field's response): 5 s on 16 vCPUs (AMD EPYC).", "phonopy, phonon spectrum and thermal properties from given force constants (10 atoms): 8 s on 4 vCPUs (AMD EPYC).", "phonopy, phonon density of states from given force constants (10 atoms): 5 s on 4 vCPUs (AMD EPYC).", "phonopy, phonon dispersion from given force constants (10 atoms): 2 s on 4 vCPUs (AMD EPYC).", "Together these used 4.2 vCPU-hours."]}}